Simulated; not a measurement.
{"material": "amorphous As₁₈Ge₁₁S₄₂Se₂₉", "family": "infrared chalcogenide glasses", "design": {"base": "S", "second": "Ge", "second_percent": 11, "third": "Se", "third_percent": 29, "fourth": "As", "fourth_percent": 18}, "nominal_atomic_percent": {"As": 18.0, "Ge": 11.0, "S": 42.0, "Se": 29.0}, "method": "One cell of this glass, which learned potentials quenched from the melt and DFT then relaxed. One cell's values scatter about the glass's. The melts were cooled under a load, which was chosen to bring six trial glasses near their measured densities. So fast a quench leaves more disorder than a real glass has, and the composition may really crystallise or unmix. VASP then calculated the cells in r²SCAN+rVV10 at one k-point, without spin. A cell counts as relaxed if no force is over 0.15 eV/Å. A learned potential proposes how the ions follow a strain or a field, and directions in which it slides are pinned. That can leave one cell's modulus a fifth too high. The moduli are Voigt's averages, an upper bound. Neighbours are counted within 0.4 Å of the sum of their covalent radii but not across four-membered rings, and their means are over the atoms. The mean bond length averages each kind of bond's median. The formation energy is from the elements' crystals and molecules, whose runs had their own cutoff and k-meshes, with no correction. The electrons' responses are plain r²SCAN's. The spectrum is of independent electrons on a finer mesh, with the empty bands raised by HSE06's shift. Tauc's line is fitted where α is 100,000 to 400,000 per cm. The index is at 1550 nm, from that spectrum alone. The index leaves out the defects' absorption, below the Tauc gap or under 0.25 eV in r²SCAN. A nearly gapless cell's index can be a fifth from the others'.", "check_against_measurements": {"summary": "Against measurements on chalcogenide films and glasses, this method's mean error, and its root-mean-square error in a change, were: density 3% low and 4% (32 cases, and 1 with no value); Young's modulus 14% low and 20% (32 cases); index 7% high and 11% (18 cases); dielectric constant κ 4% high and 24% (8 cases, and 2 with no value); Tauc gap 22% low and 29% (27 cases). Over amorphous materials of all sorts, they were 1% high and 2% for 50 bond lengths, and 1% high and 13% for 53 coordination numbers. Between like materials the Tauc gap did no better than predicting no change. There were too few cases to judge dielectric constant κ. No formation energy or thermal conductivity was compared.", "properties": {"density": {"bar": "met", "least_change_taken_as_resolved": "10%"}, "Young's modulus": {"bar": "missed, with an error in a change of 20%, against a bar of 13% and 44% for predicting no change", "least_change_taken_as_resolved": "22%"}, "refractive index": {"bar": "missed, with an error in a change of 11%, against a bar of 3.5% and 22% for predicting no change", "least_change_taken_as_resolved": "13%"}, "mean bond length": {"bar": "missed, with an error in a change of 2.7% among films, against a bar of 2% and 22% for predicting no change", "least_change_taken_as_resolved": "4%"}, "mean coordination number": {"bar": "missed, with an error in a change of 13% (15% among films), against a bar of 10% and 69% for predicting no change", "least_change_taken_as_resolved": "17%"}}, "failed": {"Tauc gap, between like materials": "an error in a change of 29%, against a bar of 9% and 24% for predicting no change"}}, "atoms_in_the_cell": {"As": 18, "Ge": 11, "S": 42, "Se": 29}, "density_g_per_cm3": 3.372, "youngs_modulus_gpa": 11.452, "mean_coordination": 2.4, "mean_bond_length_angstrom": 2.295, "formation_energy_ev_per_atom": -0.092, "bulk_modulus_gpa": 11.161, "shear_modulus_gpa": 4.308, "failures": [], "structure_from_the_learned_potential": {"cubic_cell_side_angstrom": 14.183, "positions_angstrom": {"As": [[10.824, 8.795, 6.766], [5.038, 2.992, 12.448], [13.281, 1.026, 4.922], [6.11, 13.91, 12.168], [2.917, 11.377, 2.443], [7.491, 3.798, 3.118], [8.164, 9.23, 0.985], [6.984, 0.77, 4.791], [0.982, 8.777, 0.867], [1.28, 2.821, 2.842], [7.426, 12.395, 9.727], [12.742, 4.245, 10.611], [11.617, 13.072, 12.414], [11.496, 1.758, 0.99], [2.889, 5.392, 8.696], [2.854, 13.458, 6.254], [0.891, 14.145, 12.482], [7.874, 9.099, 9.094]], "Ge": [[2.537, 1.963, 0.209], [6.434, 6.23, 0.516], [1.789, 2.329, 7.403], [13.976, 12.278, 10.322], [8.688, 0.465, 7.312], [6.975, 8.751, 12.276], [4.375, 6.416, 11.752], [13.099, 7.28, 12.736], [0.303, 4.704, 5.346], [11.728, 6.399, 0.985], [10.022, 2.567, 8.96]], "S": [[11.439, 0.534, 2.729], [10.512, 11.708, 14.029], [0.929, 6.142, 3.692], [13.3, 0.153, 10.432], [2.878, 9.979, 0.668], [4.692, 5.624, 3.985], [5.56, 3.833, 4.492], [0.693, 11.613, 8.379], [7.815, 6.797, 13.014], [5.3, 1.41, 10.866], [5.406, 12.264, 10.744], [9.193, 3.268, 10.901], [3.903, 13.82, 4.215], [11.479, 8.252, 13.973], [5.495, 4.646, 10.94], [1.611, 12.2, 11.591], [7.335, 1.562, 2.707], [6.463, 10.122, 13.96], [13.782, 5.875, 7.11], [13.523, 5.563, 14.121], [5.249, 8.339, 10.945], [11.884, 6.504, 3.256], [4.003, 9.909, 3.884], [12.713, 9.33, 7.826], [9.888, 5.188, 0.755], [6.764, 13.881, 8.123], [13.368, 13.416, 13.838], [0.432, 2.451, 0.77], [8.607, 9.781, 11.153], [10.446, 0.358, 8.675], [8.243, 13.737, 11.332], [2.279, 3.739, 5.729], [8.991, 13.949, 5.225], [1.572, 3.651, 9.203], [9.606, 0.884, 13.98], [6.658, 4.05, 1.006], [11.797, 3.874, 8.601], [13.584, 7.501, 3.765], [4.629, 6.767, 5.666], [9.019, 7.166, 9.356], [2.783, 3.147, 12.512], [1.032, 0.751, 3.799]], "Se": [[1.426, 6.985, 7.477], [9.673, 8.934, 3.603], [12.159, 11.028, 11.176], [9.199, 13.226, 0.835], [14.03, 1.039, 7.286], [7.716, 5.83, 8.217], [13.684, 10.6, 1.464], [13.023, 11.479, 7.265], [4.221, 11.691, 7.108], [6.404, 8.099, 5.743], [8.425, 2.826, 7.256], [4.143, 6.438, 14.089], [8.207, 10.688, 2.902], [11.41, 9.991, 4.72], [6.879, 7.635, 2.336], [0.727, 8.784, 12.659], [3.599, 2.708, 2.157], [3.01, 10.137, 5.83], [8.082, 6.493, 6.011], [9.269, 10.429, 7.609], [3.751, 1.026, 7.64], [5.891, 12.906, 4.196], [12.681, 3.343, 4.597], [2.264, 6.535, 10.722], [12.287, 6.649, 10.605], [0.7, 11.008, 3.408], [11.088, 3.17, 12.011], [10.353, 3.577, 2.191], [2.824, 13.853, 14.158]]}}, "structure_relaxed_by_dft": {"cubic_cell_side_angstrom": 14.176, "positions_angstrom": {"As": [[11.013, 9.224, 6.575], [5.0, 2.963, 12.499], [12.776, 1.267, 5.158], [6.102, 13.852, 12.157], [3.142, 10.98, 2.858], [7.425, 4.184, 3.237], [7.967, 9.38, 1.089], [6.85, 0.837, 4.744], [1.108, 8.756, 1.08], [0.406, 3.02, 2.541], [7.28, 12.358, 9.634], [12.798, 3.843, 10.962], [11.861, 13.058, 11.928], [11.199, 1.57, 0.516], [2.97, 5.333, 8.679], [2.944, 13.484, 5.979], [0.977, 14.003, 12.694], [8.331, 9.101, 9.072]], "Ge": [[2.276, 2.135, 0.217], [6.41, 6.209, 0.511], [1.696, 2.327, 7.243], [0.097, 12.069, 10.304], [8.608, 0.415, 7.252], [7.018, 8.693, 12.233], [4.424, 6.388, 11.698], [13.225, 7.217, 12.918], [0.02, 4.862, 5.493], [11.557, 6.515, 1.028], [10.157, 2.43, 8.861]], "S": [[11.224, 0.103, 2.282], [10.088, 11.641, 0.206], [0.51, 6.228, 3.755], [13.239, 14.066, 10.362], [3.016, 10.027, 0.865], [4.665, 5.682, 4.434], [5.542, 3.829, 4.505], [1.087, 11.674, 8.35], [7.883, 6.784, 13.068], [5.386, 1.435, 10.896], [5.293, 12.293, 10.706], [9.132, 3.096, 10.727], [3.656, 0.233, 3.959], [11.453, 8.29, 13.863], [5.539, 4.581, 10.984], [1.807, 12.131, 11.742], [8.15, 2.033, 3.321], [6.312, 10.064, 13.851], [13.875, 6.1, 7.317], [13.533, 5.713, 0.373], [5.401, 8.209, 10.778], [11.432, 6.711, 3.273], [3.933, 9.261, 4.158], [13.123, 9.446, 7.279], [9.941, 5.022, 0.638], [6.672, 14.077, 8.222], [13.26, 13.189, 13.706], [0.058, 2.409, 0.37], [8.69, 9.793, 11.228], [10.415, 0.188, 8.567], [8.203, 13.539, 11.319], [1.906, 3.659, 5.462], [8.601, 13.618, 5.236], [1.505, 3.671, 9.037], [9.091, 0.902, 14.087], [6.559, 4.049, 1.109], [12.091, 3.596, 8.84], [13.184, 7.611, 3.861], [5.153, 6.647, 6.168], [9.888, 7.452, 9.087], [2.724, 3.089, 12.433], [0.127, 0.957, 3.518]], "Se": [[1.695, 6.968, 7.291], [9.403, 9.36, 3.758], [12.382, 10.834, 10.971], [9.373, 13.245, 1.322], [14.004, 0.885, 7.195], [8.682, 5.81, 8.281], [13.891, 10.633, 1.603], [13.478, 11.651, 7.094], [4.633, 11.903, 6.592], [6.971, 7.858, 5.821], [8.721, 2.795, 7.016], [4.141, 6.504, 14.017], [7.632, 10.783, 3.057], [11.213, 10.611, 4.572], [6.763, 7.614, 2.346], [0.916, 8.66, 12.829], [2.816, 3.236, 2.213], [3.223, 10.054, 6.076], [8.652, 6.222, 5.976], [9.68, 10.761, 7.908], [3.655, 1.061, 7.504], [5.555, 13.544, 3.335], [12.199, 3.603, 5.196], [2.28, 6.433, 10.714], [12.503, 6.27, 10.859], [0.791, 10.73, 3.653], [10.882, 2.686, 11.993], [10.761, 3.48, 2.003], [2.619, 13.959, 0.325]]}}, "run_times": ["melt and quench on a learned NEP in LAMMPS, and an anneal on PET-MAD-S 1.6, 6 runs (100 atoms): 1,152 to 1,545 s each on 4 vCPUs (AMD EPYC).", "r²SCAN+rVV10 relaxation in VASP, 6 runs (100 atoms): 419 to 4,824 s each on 16 vCPUs (AMD EPYC, Intel Xeon).", "r²SCAN response to a field in VASP, 4 runs (100 atoms): 1,569 to 3,846 s each on 16 vCPUs (AMD EPYC, Intel Xeon).", "r²SCAN+rVV10 force constants in VASP, 4 runs (100 atoms): 547 to 569 s each on 16 vCPUs (AMD EPYC, Intel Xeon).", "r²SCAN+rVV10 elastic constants in VASP, 6 runs (100 atoms): 785 to 1,453 s each on 16 vCPUs (AMD EPYC, Intel Xeon).", "HSE06 levels in VASP, 4 runs (100 atoms): 153 to 309 s each on 16 vCPUs (AMD EPYC).", "r²SCAN optical spectrum in VASP, 4 runs (100 atoms): 480 to 567 s each on 16 vCPUs (AMD EPYC)."]}